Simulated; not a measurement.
{"material": "amorphous SiO₂/largely crystalline HfO₂ with an oxide layer of 75% Eu and 25% Ga", "family": "dipole layers between amorphous silica and largely crystalline hafnia", "design": {"dopant": "Ga", "codopant": "Eu", "share": 75}, "added_cations_1e14_per_cm2": {"Eu": 5.44, "Ga": 1.81}, "method": "Learned potentials made this structure. NEP89 quenched the two films, and PET-MAD relaxed them, and then, with every mass set to 25 u, melted the middle of the stack at 5000 K, held it at 3200 K for 4.5 ps, cooled it to 1400 K in 9 ps and then to 100 K, and relaxed it. r²SCAN in VASP at 420 eV (PAW, Γ point, dipole correction) then relaxed it for up to 12 steps, towards 0.12 eV/Å. Atoms tagged 0 stayed where the potentials put them, and those tagged 2 moved as one body. A threshold shift is the vacuum step of a blank, which is the same stack with a layer of HfO₂, less this stack's. The learned potential is poor for open 4f shells, so it melted Y in place of Eu, and only the DFT relaxation tells the two apart. There Eu is trivalent, with its 4f electrons held in the core, so their levels are left out of the gap. Our DFT code has no PAW file of Eu, Gd or Yb with 4f in the core, so VASP calculated these cells. The undoped ones are our DFT code's.", "check_against_measurements": "This method missed its check: for six elements, differences between mean shifts were 0.32 V off, where 0.25 was allowed and predicting no change gives 0.44. That supports a large change's direction, and not its size. The other quantities are unchecked. No measured shift was compared for Eu. No measured shift was compared for Ga.", "limits": "There is no silicon channel, gate metal or fixed charge, and the layer was put at the interface by hand. The potentials have no explicit long-range electrostatics. PET-MAD's energies favour large dipoles more than r²SCAN's do, so it probably exaggerates differences between layers. The slab's free faces can set its gap. The melt's height is fixed by an assumed volume for each oxide, which the added thickness mostly repeats.", "note": "This is one small glass. Its step scatters from glass to glass by 0.6 to 1.2 V, depending on the layer, so only the mean of many is a prediction. A state's shares are of its weight inside VASP's PAW spheres, and another division would give other shares.", "zero_of_the_shifts": "The blank only adds HfO₂ to HfO₂, which should shift nothing, yet its vacuum step lies 0.26 ± 0.05 V from that of the stack with no layer, for an unknown cause. So the zero of these shifts is unsure by about that much, and those from the blank were mostly more negative than the measured ones.", "threshold_shift_of_all_cells_V": {"mean": -0.338, "standard_error": 0.074, "cells": 128, "mean_from_the_stack_with_no_layer": -0.073}, "r2SCAN": {"vacuum_step_hafnia_less_silica_eV": -1.61, "slab_gap_eV": 3.868, "highest_filled_state_shares": {"O": 0.91, "Si": 0.0, "Hf": 0.0, "Eu": 0.09, "Ga": 0.0}, "lowest_empty_state_shares": {"O": 0.15, "Si": 0.0, "Hf": 0.81, "Eu": 0.03, "Ga": 0.0}, "threshold_shift_V": -0.231, "largest_force_left_eV_per_angstrom": 0.077, "dopants": {"Eu": {"effective_coordination_number": 5.7, "oxygen_bond_angstrom": 2.316, "share_of_its_oxygens_on_Si": 0.55, "share_of_its_oxygens_on_Hf": 0.59}, "Ga": {"effective_coordination_number": 3.98, "oxygen_bond_angstrom": 1.864, "share_of_its_oxygens_on_Si": 0.25, "share_of_its_oxygens_on_Hf": 0.75}}, "Si_O_Si_bridges": 38, "oxygens_on_one_Si": 20, "O_O_bonds": 0}, "structure_from_the_learned_potentials": {"cell_angstrom": [10.5, 10.5, 29.0], "elements": "O Si O Si O O Si Si O Si O Si O O O O Si O O O O Si Si O O O Si O O O O O Si O O O O Si O O O O Si O O Si Si Si O O O Si O O Si O O O O O O Si Si O O O O O Si Si Si Si O Hf O O Hf O O O Hf Hf O O O Hf O Hf O Hf O O Hf O O O O Hf O O O O O Hf Hf O O Hf Hf O O Hf Hf O Hf O O Hf O O O O O O O O Hf O Hf O Hf O O O O O O Hf O O O Hf Hf Hf Eu O Eu O O O O Ga Eu Eu O O O Ga O O O Eu Eu O", "tags": "00111000011111000101011110011001010101110110101111110011011000000000001111222222211212111121222212111111212122222222212111122221112212121111211111111111111111111111", "positions_angstrom": [[10.264, 2.8, 5.492], [2.263, 7.018, 7.037], [5.798, 6.554, 14.607], [7.985, 1.302, 13.776], [3.82, 7.753, 11.138], [3.798, 2.827, 8.282], [10.419, 5.594, 7.532], [8.931, 3.667, 6.001], [3.517, 6.931, 6.034], [6.482, 7.833, 13.741], [7.94, 0.535, 9.654], [4.054, 2.219, 9.787], [7.229, 4.584, 12.07], [5.682, 1.945, 9.816], [2.628, 7.058, 8.617], [5.298, 7.05, 7.858], [6.586, 6.3, 8.45], [10.482, 0.331, 10.76], [7.691, 7.498, 8.515], [8.738, 6.282, 10.604], [1.378, 5.684, 6.854], [5.087, 0.878, 14.774], [7.816, 9.616, 18.841], [9.34, 2.618, 10.126], [5.169, 2.47, 15.131], [4.754, 1.205, 6.34], [3.985, 2.627, 6.677], [5.908, 10.07, 11.001], [2.504, 3.102, 15.3], [5.816, 10.239, 8.311], [1.142, 0.468, 6.122], [6.826, 7.19, 12.273], [9.658, 3.0, 8.562], [9.131, 0.563, 14.576], [2.437, 2.69, 6.129], [4.12, 4.959, 12.83], [10.167, 6.987, 8.309], [7.235, 5.994, 11.279], [3.576, 3.447, 10.759], [4.521, 0.008, 16.086], [7.506, 3.908, 5.215], [1.442, 8.393, 10.572], [6.29, 0.415, 9.723], [3.308, 9.922, 7.432], [0.035, 3.94, 14.785], [5.055, 7.336, 6.27], [0.428, 9.485, 9.936], [9.025, 7.361, 9.396], [6.285, 5.83, 9.968], [10.485, 7.214, 15.971], [9.471, 8.773, 9.956], [2.965, 4.486, 11.789], [1.452, 8.335, 6.529], [1.031, 9.946, 8.529], [2.587, 7.228, 10.257], [3.323, 0.892, 10.291], [5.306, 8.948, 6.047], [2.253, 5.774, 11.011], [1.023, 9.844, 16.178], [5.923, 6.235, 5.405], [10.247, 4.506, 8.714], [1.723, 9.815, 7.107], [6.281, 4.722, 5.976], [6.855, 5.044, 7.465], [4.933, 3.802, 6.048], [8.547, 2.899, 7.384], [9.44, 5.187, 6.311], [0.447, 2.175, 7.977], [0.943, 2.064, 6.408], [4.836, 10.209, 7.005], [1.636, 4.099, 14.412], [9.032, 1.07, 10.687], [2.0, 5.791, 17.814], [0.962, 9.615, 18.256], [0.759, 6.559, 23.722], [0.754, 9.0, 23.783], [9.509, 2.612, 23.361], [2.505, 6.608, 21.763], [4.255, 6.557, 23.72], [2.506, 1.36, 21.779], [2.505, 7.854, 23.352], [2.621, 1.758, 19.708], [6.538, 0.596, 14.077], [9.506, 9.333, 21.97], [4.288, 8.116, 19.877], [6.008, 2.612, 23.361], [3.822, 0.61, 13.788], [5.854, 1.709, 19.625], [2.644, 0.348, 18.199], [2.557, 6.843, 19.589], [6.003, 6.612, 21.762], [9.107, 9.792, 17.81], [0.758, 5.195, 22.245], [2.506, 4.078, 21.964], [7.757, 9.0, 23.785], [0.757, 3.757, 23.78], [7.698, 2.604, 19.751], [9.506, 7.856, 23.354], [5.69, 2.653, 17.826], [0.415, 8.006, 19.388], [3.173, 7.848, 15.616], [2.468, 3.099, 18.081], [0.801, 2.836, 20.069], [9.428, 6.666, 19.642], [4.256, 10.447, 22.261], [0.626, 0.274, 19.918], [9.509, 6.608, 21.766], [9.42, 5.566, 15.316], [7.758, 10.448, 22.264], [6.008, 4.083, 21.966], [7.758, 1.315, 23.738], [2.507, 2.61, 23.361], [0.756, 10.447, 22.262], [9.51, 4.078, 21.962], [7.76, 5.194, 22.243], [0.76, 1.313, 23.738], [4.254, 8.999, 23.782], [9.553, 1.728, 19.737], [4.258, 1.313, 23.737], [8.155, 0.073, 20.116], [4.155, 5.623, 20.03], [9.594, 5.442, 18.032], [9.753, 2.816, 18.036], [6.008, 9.337, 21.974], [7.76, 3.757, 23.776], [6.007, 1.364, 21.779], [6.006, 7.855, 23.352], [4.519, 4.948, 16.044], [4.325, 9.489, 18.34], [8.479, 1.365, 12.175], [4.256, 5.194, 22.244], [2.505, 9.333, 21.97], [7.726, 5.528, 20.113], [9.507, 1.359, 21.78], [7.76, 8.035, 19.293], [7.755, 6.56, 23.716], [5.132, 8.7, 13.543], [0.761, 4.155, 18.507], [0.767, 5.504, 20.106], [4.322, 0.23, 20.053], [4.256, 3.756, 23.777], [4.015, 3.228, 16.693], [2.736, 9.737, 15.066], [5.853, 6.751, 19.58], [6.102, 4.308, 14.134], [9.153, 5.771, 13.466], [9.389, 9.257, 15.587], [7.744, 8.29, 14.61], [6.187, 5.579, 18.029], [2.544, 8.349, 18.132], [7.643, 4.908, 15.87], [1.806, 6.768, 16.241], [9.277, 3.893, 12.529], [7.678, 4.055, 18.024], [7.888, 2.908, 13.999], [1.974, 5.684, 14.682], [1.7, 3.889, 12.745], [5.529, 6.427, 16.493], [5.378, 7.869, 17.607], [4.263, 2.751, 20.088], [6.358, 10.272, 18.439], [3.555, 7.063, 13.461], [3.949, 9.925, 11.794], [2.34, 8.961, 13.35]]}, "structure_after_r2SCAN": {"cell_angstrom": [10.5, 10.5, 29.0], "elements": "O Si O Si O O Si Si O Si O Si O O O O Si O O O O Si Si O O O Si O O O O O Si O O O O Si O O O O Si O O Si Si Si O O O Si O O Si O O O O O O Si Si O O O O O Si Si Si Si O Hf O O Hf O O O Hf Hf O O O Hf O Hf O Hf O O Hf O O O O Hf O O O O O Hf Hf O O Hf Hf O O Hf Hf O Hf O O Hf O O O O O O O O Hf O Hf O Hf O O O O O O Hf O O O Hf Hf Hf Eu O Eu O O O O Ga Eu Eu O O O Ga O O O Eu Eu O", "tags": "00111000011111000101011110011001010101110110101111110011011000000000001111222222211212111121222212111111212122222222212111122221112212121111211111111111111111111111", "positions_angstrom": [[10.264, 2.8, 5.492], [2.263, 7.018, 7.037], [5.951, 6.667, 14.532], [8.173, 1.364, 13.693], [3.906, 7.793, 11.05], [3.798, 2.827, 8.282], [10.419, 5.594, 7.532], [8.931, 3.667, 6.001], [3.517, 6.931, 6.034], [6.645, 7.927, 13.661], [8.013, 0.588, 9.512], [4.097, 2.239, 9.759], [7.399, 4.61, 12.028], [5.725, 1.972, 9.792], [2.628, 7.058, 8.617], [5.298, 7.05, 7.858], [6.586, 6.3, 8.45], [10.512, 0.347, 10.757], [7.691, 7.498, 8.515], [8.8, 6.286, 10.552], [1.378, 5.684, 6.854], [5.3, 0.942, 14.756], [8.075, 9.836, 18.691], [9.388, 2.631, 10.128], [5.354, 2.539, 15.078], [4.754, 1.205, 6.34], [3.985, 2.627, 6.677], [6.054, 10.118, 10.967], [2.707, 3.17, 15.229], [5.816, 10.239, 8.311], [1.142, 0.468, 6.122], [6.918, 7.209, 12.213], [9.658, 3.0, 8.562], [9.446, 0.707, 14.365], [2.437, 2.69, 6.129], [4.246, 4.949, 12.768], [10.167, 6.987, 8.309], [7.32, 6.001, 11.234], [3.607, 3.454, 10.725], [4.742, 0.067, 16.055], [7.506, 3.908, 5.215], [1.486, 8.413, 10.581], [6.37, 0.455, 9.666], [3.308, 9.922, 7.432], [0.209, 4.042, 14.813], [5.055, 7.336, 6.27], [0.458, 9.494, 9.948], [9.04, 7.391, 9.374], [6.314, 5.823, 9.969], [10.727, 7.383, 15.832], [9.498, 8.787, 9.962], [3.054, 4.506, 11.763], [1.452, 8.335, 6.529], [1.031, 9.946, 8.529], [2.63, 7.258, 10.24], [3.344, 0.913, 10.21], [5.306, 8.948, 6.047], [2.335, 5.816, 11.032], [1.274, 10.005, 16.075], [5.923, 6.235, 5.405], [10.247, 4.506, 8.714], [1.723, 9.815, 7.107], [6.281, 4.722, 5.976], [6.855, 5.044, 7.465], [4.933, 3.802, 6.048], [8.547, 2.899, 7.384], [9.44, 5.187, 6.311], [0.447, 2.175, 7.977], [0.943, 2.064, 6.408], [4.836, 10.209, 7.005], [1.793, 4.158, 14.388], [9.059, 1.069, 10.628], [2.264, 5.984, 17.724], [1.23, 9.837, 18.123], [1.024, 6.79, 23.537], [1.019, 9.232, 23.599], [9.773, 2.844, 23.176], [2.77, 6.84, 21.578], [4.519, 6.789, 23.536], [2.771, 1.592, 21.594], [2.77, 8.086, 23.168], [2.867, 1.976, 19.558], [6.782, 0.638, 14.157], [9.77, 9.564, 21.786], [4.572, 8.324, 19.74], [6.272, 2.844, 23.176], [4.037, 0.686, 13.76], [6.109, 1.906, 19.474], [2.9, 0.583, 18.05], [2.851, 7.056, 19.447], [6.267, 6.844, 21.578], [9.374, 10.09, 17.693], [1.023, 5.427, 22.06], [2.77, 4.31, 21.779], [8.021, 9.232, 23.601], [1.021, 3.989, 23.595], [7.961, 2.767, 19.595], [9.77, 8.088, 23.169], [5.92, 2.827, 17.687], [0.628, 8.228, 19.194], [3.423, 7.931, 15.552], [2.7, 3.316, 17.972], [1.036, 3.046, 19.931], [9.699, 6.867, 19.462], [4.521, 10.679, 22.077], [0.905, 0.488, 19.788], [9.773, 6.84, 21.582], [9.669, 5.738, 15.19], [8.022, 10.68, 22.079], [6.272, 4.315, 21.781], [8.022, 1.547, 23.554], [2.771, 2.842, 23.177], [1.021, 10.679, 22.077], [9.774, 4.31, 21.777], [8.024, 5.426, 22.058], [1.024, 1.545, 23.553], [4.519, 9.23, 23.597], [9.814, 1.912, 19.561], [4.522, 1.544, 23.552], [8.394, 0.27, 19.982], [4.424, 5.842, 19.863], [9.874, 5.648, 17.85], [10.038, 2.997, 17.888], [6.272, 9.568, 21.789], [8.024, 3.989, 23.591], [6.271, 1.596, 21.594], [6.27, 8.086, 23.168], [4.671, 5.071, 15.96], [4.578, 9.71, 18.196], [8.414, 1.311, 12.066], [4.52, 5.426, 22.06], [2.77, 9.565, 21.786], [7.99, 5.757, 19.935], [9.772, 1.591, 21.596], [8.033, 8.242, 19.085], [8.019, 6.792, 23.532], [5.307, 8.81, 13.476], [1.005, 4.35, 18.382], [1.009, 5.724, 19.952], [4.581, 0.446, 19.896], [4.52, 3.987, 23.593], [4.22, 3.352, 16.603], [2.96, 9.816, 14.99], [6.123, 6.975, 19.409], [6.301, 4.385, 14.063], [9.471, 5.88, 13.324], [9.603, 9.408, 15.461], [7.943, 8.363, 14.483], [6.399, 5.795, 17.863], [2.807, 8.583, 18.037], [7.908, 5.062, 15.685], [2.016, 6.888, 16.138], [9.537, 3.951, 12.438], [7.922, 4.241, 17.853], [8.106, 2.962, 13.913], [2.136, 5.751, 14.611], [1.793, 3.922, 12.725], [5.599, 6.624, 16.386], [5.609, 8.08, 17.489], [4.519, 2.95, 19.927], [6.617, 10.476, 18.285], [3.732, 7.099, 13.359], [4.035, 9.989, 11.723], [2.468, 9.04, 13.321]]}, "run_times": ["melt and quench of 2 cells with the learned potential PET-MAD, 64 runs (164 atoms): 2,820 to 4,438 s each on 4 vCPUs (AMD EPYC, Intel Xeon).", "r²SCAN relaxation in VASP, 128 runs (164 atoms): 998 to 4,667 s each on 16 vCPUs (AMD EPYC, Intel Xeon).", "HSE06 single point in VASP, 4 runs (164 atoms): 1,735 to 1,908 s each on 16 vCPUs (AMD EPYC, Intel Xeon)."]}